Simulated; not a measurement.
{"formula": "Co2Ni2Pt7", "space_group": "P-1", "property": "Bader charges", "method": {"name": "r²SCAN, with Bader's analysis of the density", "program": "our DFT code", "known_error": "In our tests on over 100 crystals, our DFT code's and VASP's mean charges of an element differed by 0.01 e in the median, and by about 0.3 e at most, in perchlorates, where our DFT code's match a calculation with all the electrons."}, "notes": ["Sites are numbered by element in the order of the structure's list, and are given only where an element's atoms differ by 0.05 e or more.", "A Bader charge is not an oxidation state: in a salt it's usually smaller, and in an alloy it also counts how the atoms share the space.", "Our own script averages the atoms' charges, and gives any maximum of the density on a bond between two like atoms of a non-metal or metalloid to those atoms.", "Electrons between the atoms, as in an electride, count as an atom's unless the density has a maximum there.", "The values leave out spin–orbit coupling.", "The remaining notes are on the crystal's structure and ground state.", "r²SCAN puts the magnetic metals Cr, Fe and Co too low in energy beside many of their compounds, so one that has been made can seem unstable, most of all where that element is among its competing phases.", "r²SCAN can give a metal moments that are too large, or that the real one lacks, and can choose the wrong order."], "structure": {"cell": {"a": 4.649, "b": 6.082, "c": 6.085, "alpha": 107.71, "beta": 105.15, "gamma": 98.59}, "sites": [["Co", "2i", 0.36, 0.2772, 0.4567], ["Ni", "2i", 0.4559, 0.0914, 0.8199], ["Pt", "1a", 0, 0, 0], ["Pt", "2i", 0.1103, 0.8319, 0.3745], ["Pt", "2i", 0.1952, 0.6482, 0.7286], ["Pt", "2i", 0.2787, 0.4627, 0.1002]], "relaxed_in": "r²SCAN", "starting_structure": "a calculated one from the Alexandria database"}, "values": {"mean_charges_e": {"Co": 0.66, "Ni": 0.46, "Pt": -0.32}, "charges_of_unlike_sites_e": {"Pt1": -0.33, "Pt2": -0.36, "Pt3": -0.33, "Pt4": -0.26}, "mean_basin_volumes_Å3": {"Co": 9.9, "Ni": 10.1, "Pt": 16.2}}, "ground_state": {"method": "r²SCAN", "program": "our DFT code", "energy_above_hull_meV_per_atom": 29, "magnetic_order": "ferromagnetic"}, "run_times": {"this_property": ["Our DFT code, r²SCAN single point with Bader charges (11 atoms, 616 k-points, spin-polarised): 3.9 min on 16 vCPUs (AMD EPYC)."]}}